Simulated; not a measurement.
{"formula": "CsNa2BiBr6", "space_group": "R3", "property": "orbital make-up of the electronic states", "method": {"name": "r²SCAN+rVV10, with Löwdin's projections of the states", "program": "our DFT code", "known_error": "In our tests on 61 crystals, our DFT code and VASP agreed within 0.05 eV on a centre and 1 point on a share nine times in ten, but another choice of orbitals often changes a share by 10 to 60% of itself, and typically moves a centre by 0.1 eV, or by 0.3 for an early metal's d and 0.7 for a metal's p."}, "notes": ["Our DFT code projects the states on free atoms' orbitals, made orthogonal by Löwdin's method, and our own script averages over energy, so counts and shares are approximate.", "A shell's centre is the mean energy of the middle 80% of its filled states, over all its element's atoms, and its marks are the means around their 10% and 90% points. Its count includes its share of the bonds, so a formally empty shell has one too.", "Energies are from the valence-band top, and states are counted down to −17 eV. A shell may have gaps between its marks, so its centre is a mean and needn't be a level. Weight in a distant band can pull a mark far out, and the centre too.", "The shares of the highest filled and the lowest empty state are means over any states that are degenerate with them. Those within 0.3 eV can differ, since a flatter band nearby can outweigh that state.", "The rest of the states lies in shells that aren't named, such as most elements' outer s, or in no orbital, as between the atoms. Most metals' empty p shells aren't projected on, so their neighbours' counts and shares take in part of that weight.", "The empty d shell of Cs isn't projected on, so the other atoms' shares take in part of that weight.", "These states are calculated without spin–orbit coupling, which would split Bi 6p, Br 4p and Cs 5p.", "The remaining notes are on the crystal's structure and ground state.", "Without spin–orbit coupling, the gap in r²SCAN+rVV10 of a compound of Pb, Bi or Po can be far wider than the real one, as it is in PbTe and Bi₂Te₃.", "With spin–orbit coupling a gap in r²SCAN+rVV10 is usually too narrow, so it needn't be nearer the real one than the gap without."], "values": {"filled_shells": {"Cs 5p": {"electrons_per_atom": 6.0, "centre_eV": -6.57, "lower_mark_eV": -6.6, "upper_mark_eV": -6.5}, "Bi 6s": {"electrons_per_atom": 2.0, "centre_eV": -9.19, "lower_mark_eV": -12.2, "upper_mark_eV": -3.1}, "Bi 6p": {"electrons_per_atom": 2.0, "centre_eV": null, "lower_mark_eV": null, "upper_mark_eV": -2.4}, "Br 4p": {"electrons_per_atom": 5.6, "centre_eV": -1.13, "lower_mark_eV": -2.7, "upper_mark_eV": -0.3}}, "shares_within_0.3_eV_of_the_valence_band_top_percent": {"Br 4p": 91, "Bi 6s": 8, "the rest": 1}, "shares_within_0.3_eV_of_the_conduction_band_bottom_percent": {"Bi 6p": 61, "Br 4p": 27, "the rest": 12}, "shares_of_the_highest_filled_state_percent": {"Br 4p": 91, "Bi 6s": 8, "the rest": 1}, "shares_of_the_lowest_empty_state_percent": {"Bi 6p": 58, "Br 4p": 24, "the rest": 19}}, "structure": {"cell": {"a": 7.577, "c": 20.575}, "sites": [["Cs", "3a", 0, 0, 0], ["Na", "3a", 0, 0, 0.2132], ["Na", "3a", 0, 0, 0.7376], ["Bi", "3a", 0, 0, 0.5455], ["Br", "9b", 0.0007, 0.334, 0.4735], ["Br", "9b", 0.1232, 0.7809, 0.3021]], "relaxed_in": "r²SCAN+rVV10", "starting_structure": "a calculated one from the Alexandria database"}, "ground_state": {"method": "r²SCAN+rVV10", "program": "our DFT code", "energy_above_hull_meV_per_atom": 43, "magnetic_order": "none"}, "notes_on_the_results": {"notes": ["Part of Bi 6p lies far down, among the s bands, which pull its lower mark down to −11.6 eV, and can pull its centre too, which comes out at −3.48 eV, so neither is given as a value.", "The highest energy at which Cs 5p holds most of the states is −6.49 eV, and the next band begins 3.35 eV above that."]}, "run_times": {"this_property": ["Our DFT code, r²SCAN+rVV10 single point with density of states (10 atoms, 4×4×4 k-mesh, 9×9×9 k-mesh for the density of states): 45 s on 16 vCPUs (Intel Xeon)."]}}